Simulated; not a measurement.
{"formula": "In2Se3", "space_group": "R-3", "property": "refractive index and optical absorption", "method": {"name": "r²SCAN+rVV10 by independent particles, moved to HSE06's gap, without excitons, local fields, phonons or spin–orbit coupling", "program": "dft", "known_error": "In our tests on 54 crystals with direct gaps over 1.2 eV, it missed the refractive index measured below the gap by 3% on average, while Abbe numbers were about a quarter too high, and absorption near the edge was often only half the measured."}, "caution": "Some of these results are doubtful; see the notes after them.", "values": {"refractive_index_at_long_wavelengths": 3.16, "electronic_permittivity": 10.0, "refractive_index_at_589_nm": 3.6, "refractive_index_at_589_nm_by_polarisation": {"across c": 3.59, "along c": 3.63}, "birefringence_at_long_wavelengths": 0.042, "birefringence_at_589_nm": 0.044, "abbe_number": null, "onset_of_direct_absorption_at_1_per_μm_eV": 0.9, "onset_above_band_gap_eV": 0.48, "onset_of_direct_absorption_at_10_per_μm_eV": 2.16, "direct_absorption_at_589_nm_per_μm": 8.7, "efficiency_of_an_ideal_solar_cell_0.5_μm_thick_by_direct_absorption_percent": 8.2}, "measured": ["Measured on In2Se3 (phase not stated): electronic permittivity 9.53."], "structure": {"cell": {"a": 6.825, "c": 19.372}, "sites": [["In", "3a", 0, 0, 0], ["In", "3b", 0, 0, 0.5], ["In", "6c", 0, 0, 0.1798], ["Se", "18f", 0.0082, 0.3543, 0.7536]], "relaxed_in": "r²SCAN+rVV10", "starting_structure": "a calculated one from the Open Quantum Materials Database"}, "ground_state": {"method": "r²SCAN+rVV10", "program": "dft", "energy_above_hull_meV_per_atom": 42, "magnetic_order": "none"}, "notes_on_the_results": {"notes": ["Every transition is moved up by 0.29 eV, which makes the least direct gap 0.60 eV, as in HSE06. The band gap in HSE06 is 0.42 eV, and without phonons nothing is absorbed between the two.", "The transition across r²SCAN+rVV10's least direct gap, at Γ, is forbidden or nearly so: its Kane energy 2|p|²/m is under 0.01 eV. The first transition at that point whose mean Kane energy is 1 eV or more lies 0.19 eV higher.", "Some polarisation reaches 1 per μm at 0.83 eV, and at 0.95 eV all of them do, a spread of 0.13 eV. By axis, it is first reached at 0.83 eV across c and 0.95 eV along c.", "Up to 8 eV, the mean ε₂, smoothed by 0.1 eV, has peaks of 10 at 3.8 eV and 12 at 5.5 eV.", "Light of 589 nm lies above the direct gap, so the index there is the real part of a complex one, which we haven't tested and which can change fast with the wavelength. The mean index doesn't rise from 656 nm to 486, where it is 3.45 and 3.45, so it has no Abbe number.", "Sunlight (AM1.5G) offers 66.8 mA/cm² above the band gap of 0.42 eV, of which a film 500 nm thick on a mirror, with no reflection at its front, absorbs 52.6 by direct transitions. With only the radiative loss of a perfect absorber with that gap, a film's efficiency would be 8.2%.", "Spin–orbit coupling, which is left out, narrows the least direct gap by 0.14 eV, and may move the onsets by as much. A solar cell's efficiency could be far from this one.", "The onsets share the error of HSE06's gap. In our tests on 27 semiconductors to which it gave under 1 eV, HSE06 missed the measured gap by 0.2 eV on average.", "The remaining notes are on the crystal's structure and ground state.", "The crystal lies 42 meV per atom above another structure of this formula, one built by analogy with a form of In₂S₃, in space group I4_1/amd.", "Another structure of this formula, a measured one (COD 2106380) in space group P6_1, lies 37 meV per atom below the crystal.", "In r²SCAN+rVV10, a gap as narrow as this crystal's is often half the real one, or less."]}, "run_times": {"this_property": ["HSE06 single point with band energies, 2 runs (10 atoms, 4×4×4 k-mesh, bands at 3 k-points): 25 s each on 16 vCPUs (AMD EPYC).", "r²SCAN+rVV10 single point with independent-particle optics (10 atoms, 5×5×5 k-mesh, 122 bands, k·p interpolation between the k-points): 74 s on 4 vCPUs (Intel Xeon).", "r²SCAN+rVV10 single point with independent-particle optics (10 atoms, 5×5×5 k-mesh, 1 k-point for the optics, 14 empty bands): 40 s on 4 vCPUs (Intel Xeon).", "Together these used 21 vCPU-minutes."]}}